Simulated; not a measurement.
{"material": "P6/mmm YSi₂(10-10) on Pm-3m TiTc(110)", "family": "joints between two conductors", "design": {"substrate": "TiTc", "film": "YSi2 P6/mmm", "fit": 1}, "method": "One abrupt interface between two stoichiometric slabs in vacuum, at 0 K, with the film strained to the substrate. Each crystal was relaxed beforehand in r²SCAN+rVV10 in VASP. The learned potential PET-MAD ranked its faces and endings, and with D3 chose the arrangement, and but for a ferromagnet set the film's thinning and inner displacements and each slab's far face, which DFT holds as they are. r²SCAN+rVV10 in our DFT code (PAW, 480 eV, dipole correction) relaxed up to 6 Å on each side of the interface, and the same atoms of each slab alone, for up to three pairs of endings. The values are those of the pair with the highest work of separation less what its two cuts cost in the potential.", "check_against_measurements": {"summary": "The works were compared with published values for 30 pairs. The 6 pairs of solid elements, whose values rest on estimated surface energies, were 0.27 J/m² off (root mean square), but the 24 of a metal on a carbide, nitride or boride, mostly measured as liquid drops and then raised by 28% (the median by which the solid metals' calculated surface energies exceed their liquids' measured surface tensions), were 1.3 J/m² too high on average, and their differences hardly beat predicting none (1.15 against 1.26 J/m²). The work functions of 41 faces, nearly all of elements, were 0.31 eV off, and 0.11 eV too low on average. Works between other compounds, and the distance, are unchecked. About a fifth of the library was added after this comparison: most of its magnets, ordered alloys and semimetals, every crystal of over 24 atoms, and those with Pr, Nd or a noble gas.", "properties": {"work of separation": {"bar": "missed, with an error in a change of 1.18 J/m², against a bar of 0.45 and 1.44 for predicting no change", "least_change_taken_as_resolved": "1.45 J/m²"}, "contact potential": {"bar": "missed, with an error in a change of 0.41 eV, against a bar of 0.30 and 0.82 for predicting no change", "least_change_taken_as_resolved": "0.45 eV"}}}, "warnings": ["Nothing tests whether the two crystals would react, or whether this interface could be grown. Other faces, endings or oxygen contents can give very different values."], "substrate": {"formula": "TiTc", "space_group": "Pm-3m", "lattice_lengths_A": [3.088, 3.088, 3.088], "face": "(110)", "cells_in_the_ending": 1, "outer_planes_before_relaxing": "TiTc, TiTc at 2.2 Å", "bare_work_function_eV": 4.63}, "film": {"formula": "YSi2", "space_group": "P6/mmm", "lattice_lengths_A": [4.067, 4.067, 3.975], "face": "(10-10)", "cells_in_the_ending": 1, "outer_planes_before_relaxing": "Si, Y at 1.2 Å, Si at 2.3 Å", "bare_work_function_eV": 4.6}, "fit": "5 cells of YSi₂(10-10) on 6 of TiTc(110), with [1-21-6] along [1-10], in 80.9 Å² and 132 atoms; the film is strained by +2.5% and −2.4% in the plane and −0.1% along its normal", "values": {"work_of_separation_J_per_m2": 3.66, "shortest_distance_across_A": 2.29, "contact_potential_eV": -0.03}, "standard_errors": {}, "definitions": {"work_of_separation_J_per_m2": "The energy to part the interface into two relaxed slabs, with the film still strained.", "shortest_distance_across_A": "The shortest distance between an atom of the substrate and one of the film.", "contact_potential_eV": "The film's work function less the substrate's, on the bare faces that join."}, "search": ["the learned potential PET-MAD, with D3's dispersion, relaxed 32 placings, and has a work of separation of 3.97 J/m² for this one", "TiTc ends, before relaxing and in one cell of its face, in TiTc, TiTc at 2.2 Å", "YSi₂ ends, before relaxing and in one cell of its face, in Si, Y at 1.2 Å, Si at 2.3 Å"], "other_endings": [], "bonding": "shortest distance across 2.29 Å (Si–Tc, the film's atom first); contacts within 1.17 times their covalent radii and 0.7 Å of both atoms' shortest: Si–Tc 12.4 per nm² at 2.29–2.77 Å, Si–Ti 7.4 per nm² at 2.49–2.64 Å, Y–Tc 2.5 per nm² at 3.08 Å, Y–Ti 1.2 per nm² at 3.32 Å", "structure": {"cell_A": [[0.0, 8.734, 0.0], [-9.264, 0.0, 0.0], [0.0, 0.0, 38.4]], "symbols": "Ti Tc Ti Tc Ti Tc Ti Tc Ti Tc Ti Tc Ti Tc Ti Tc Ti Tc Ti Tc Ti Tc Ti Tc Ti Tc Ti Tc Ti Tc Ti Tc Ti Tc Ti Tc Ti Tc Ti Tc Ti Tc Ti Tc Ti Tc Ti Tc Ti Tc Ti Tc Ti Tc Ti Tc Ti Tc Ti Tc Ti Tc Ti Tc Ti Tc Ti Tc Ti Tc Ti Tc Si Y Si Si Y Si Si Y Si Si Y Si Si Y Si Si Y Si Si Y Si Si Y Si Si Y Si Si Y Si Si Y Si Si Y Si Si Y Si Si Y Si Si Y Si Si Y Si Si Y Si Si Y Si Si Y Si Si Y Si", "substrate_atoms": 72, "positions_from_the_learned_potential_A": [[-6.17, 2.18, 6.56], [-4.63, 8.73, 6.5], [-6.17, 8.73, 8.65], [-4.63, 2.18, 8.63], [-6.18, 2.18, 10.81], [-4.63, 8.73, 10.81], [-6.18, 8.72, 12.97], [-4.63, 2.18, 12.97], [-6.14, 2.15, 15.09], [-4.64, 0.0, 15.18], [-6.25, 8.73, 17.26], [-4.55, 2.12, 17.45], [-6.17, 6.55, 6.56], [-4.63, 4.37, 6.5], [-6.17, 4.37, 8.65], [-4.63, 6.55, 8.63], [-6.18, 6.55, 10.81], [-4.63, 4.37, 10.81], [-6.18, 4.37, 12.98], [-4.65, 6.56, 12.98], [-6.21, 6.54, 15.18], [-4.64, 4.37, 15.16], [-6.16, 4.22, 17.17], [-4.73, 6.61, 17.44], [-3.09, 2.18, 6.56], [-1.54, 8.73, 6.5], [-3.08, 8.73, 8.65], [-1.54, 2.18, 8.63], [-3.09, 2.18, 10.81], [-1.54, 8.73, 10.81], [-3.09, 0.02, 12.97], [-1.54, 2.19, 12.99], [-3.07, 2.19, 15.18], [-1.55, 0.03, 15.17], [-3.04, 0.01, 17.26], [-1.45, 2.24, 17.52], [-3.09, 6.55, 6.56], [-1.54, 4.37, 6.5], [-3.08, 4.37, 8.65], [-1.54, 6.55, 8.63], [-3.09, 6.55, 10.81], [-1.54, 4.37, 10.81], [-3.09, 4.37, 12.98], [-1.55, 6.56, 12.97], [-3.14, 6.59, 15.09], [-1.54, 4.36, 15.16], [-3.12, 4.51, 17.17], [-1.67, 6.56, 17.27], [-9.26, 2.18, 6.56], [-7.72, 8.73, 6.5], [-9.26, 8.73, 8.65], [-7.72, 2.18, 8.63], [-0.0, 2.18, 10.81], [-7.72, 8.73, 10.81], [-0.0, 0.0, 12.98], [-7.72, 2.18, 12.97], [-9.24, 2.17, 15.16], [-7.73, 8.71, 15.17], [-0.01, 0.0, 17.35], [-7.61, 2.18, 17.27], [-9.26, 6.55, 6.56], [-7.72, 4.37, 6.5], [-9.26, 4.37, 8.65], [-7.72, 6.55, 8.63], [-0.0, 6.55, 10.81], [-7.72, 4.37, 10.81], [-0.01, 4.37, 12.98], [-7.73, 6.55, 12.99], [-0.04, 6.57, 15.15], [-7.74, 4.38, 15.16], [-0.01, 4.37, 17.25], [-7.82, 6.5, 17.52], [-0.98, 2.62, 31.9], [-7.45, 3.5, 30.82], [-6.52, 0.88, 29.62], [-8.38, 1.74, 28.43], [-5.6, 2.62, 27.23], [-8.38, 1.74, 26.11], [-0.96, 2.62, 24.95], [-7.46, 3.5, 23.81], [-6.51, 0.95, 22.6], [-8.45, 1.76, 21.49], [-5.89, 2.62, 20.07], [-8.87, 1.86, 19.15], [-4.68, 4.37, 31.9], [-1.9, 5.24, 30.82], [-0.96, 2.63, 29.62], [-2.82, 3.49, 28.43], [-0.04, 4.37, 27.23], [-2.82, 3.49, 26.11], [-4.67, 4.37, 24.95], [-1.88, 5.23, 23.8], [-1.05, 2.58, 22.63], [-2.85, 3.46, 21.41], [-0.04, 4.36, 20.49], [-3.04, 3.01, 19.15], [-8.39, 6.12, 31.9], [-5.6, 6.99, 30.82], [-4.66, 4.37, 29.62], [-6.52, 5.24, 28.43], [-3.75, 6.11, 27.23], [-6.52, 5.24, 26.11], [-8.37, 6.11, 24.95], [-5.58, 7.0, 23.81], [-4.66, 4.37, 22.56], [-6.47, 5.26, 21.4], [-3.41, 6.11, 20.07], [-6.24, 5.74, 19.15], [-2.83, 7.86, 31.9], [-0.04, 0.0, 30.82], [-8.37, 6.12, 29.62], [-0.97, 6.99, 28.43], [-7.45, 7.86, 27.23], [-0.97, 6.98, 26.11], [-2.82, 7.86, 24.95], [-0.03, 8.73, 23.82], [-8.26, 6.14, 22.63], [-0.86, 6.97, 21.49], [-7.41, 8.01, 20.41], [-0.41, 6.86, 19.15], [-6.54, 0.88, 31.9], [-3.75, 1.75, 30.82], [-2.81, 7.87, 29.62], [-4.67, 8.73, 28.43], [-1.89, 0.87, 27.23], [-4.67, 8.73, 26.11], [-6.52, 0.87, 24.95], [-3.75, 1.73, 23.81], [-2.79, 7.78, 22.61], [-4.65, 8.73, 21.5], [-1.89, 0.72, 20.4], [-4.64, 0.0, 19.17]], "relaxed_positions_A": [[-6.17, 2.18, 6.56], [-4.63, 8.73, 6.5], [-6.17, 8.73, 8.65], [-4.63, 2.18, 8.63], [-6.18, 2.18, 10.81], [-4.63, 8.73, 10.81], [-6.18, 8.72, 12.97], [-4.63, 2.18, 12.97], [-6.14, 2.14, 15.1], [-4.64, 0.0, 15.18], [-6.27, 8.73, 17.25], [-4.57, 2.13, 17.44], [-6.17, 6.55, 6.56], [-4.63, 4.37, 6.5], [-6.17, 4.37, 8.65], [-4.63, 6.55, 8.63], [-6.18, 6.55, 10.81], [-4.63, 4.37, 10.81], [-6.18, 4.36, 12.97], [-4.64, 6.55, 12.97], [-6.2, 6.54, 15.17], [-4.64, 4.37, 15.15], [-6.14, 4.24, 17.17], [-4.7, 6.6, 17.43], [-3.09, 2.18, 6.56], [-1.54, 8.73, 6.5], [-3.08, 8.73, 8.65], [-1.54, 2.18, 8.63], [-3.09, 2.18, 10.81], [-1.54, 8.73, 10.81], [-3.09, 0.02, 12.97], [-1.54, 2.19, 12.98], [-3.07, 2.19, 15.17], [-1.54, 0.02, 15.17], [-3.01, 0.0, 17.25], [-1.44, 2.22, 17.52], [-3.09, 6.55, 6.56], [-1.54, 4.37, 6.5], [-3.08, 4.37, 8.65], [-1.54, 6.55, 8.63], [-3.09, 6.55, 10.81], [-1.54, 4.37, 10.81], [-3.09, 4.37, 12.97], [-1.55, 6.56, 12.97], [-3.13, 6.6, 15.09], [-1.53, 4.38, 15.16], [-3.13, 4.5, 17.16], [-1.66, 6.57, 17.28], [-9.26, 2.18, 6.56], [-7.72, 8.73, 6.5], [-9.26, 8.73, 8.65], [-7.72, 2.18, 8.63], [-0.0, 2.18, 10.81], [-7.72, 8.73, 10.81], [-0.0, 0.0, 12.97], [-7.72, 2.18, 12.97], [-9.25, 2.17, 15.13], [-7.74, 8.71, 15.17], [-0.01, -0.0, 17.35], [-7.61, 2.17, 17.29], [-9.26, 6.55, 6.56], [-7.72, 4.37, 6.5], [-9.26, 4.37, 8.65], [-7.72, 6.55, 8.63], [-0.0, 6.55, 10.81], [-7.72, 4.37, 10.81], [-0.0, 4.37, 12.96], [-7.73, 6.55, 12.98], [-0.02, 6.56, 15.13], [-7.74, 4.36, 15.16], [-0.0, 4.37, 17.21], [-7.83, 6.51, 17.51], [-0.98, 2.62, 31.91], [-7.46, 3.5, 30.83], [-6.52, 0.88, 29.63], [-8.38, 1.75, 28.45], [-5.6, 2.62, 27.24], [-8.38, 1.75, 26.12], [-0.97, 2.62, 24.96], [-7.45, 3.5, 23.85], [-6.52, 0.95, 22.65], [-8.44, 1.78, 21.53], [-5.86, 2.62, 20.19], [-8.85, 1.84, 19.19], [-4.69, 4.37, 31.91], [-1.9, 5.25, 30.83], [-0.96, 2.63, 29.63], [-2.82, 3.49, 28.45], [-0.04, 4.37, 27.24], [-2.82, 3.49, 26.12], [-4.67, 4.37, 24.96], [-1.89, 5.23, 23.84], [-1.07, 2.6, 22.66], [-2.86, 3.44, 21.39], [-0.02, 4.36, 20.53], [-3.06, 2.97, 19.13], [-8.39, 6.12, 31.91], [-5.61, 6.99, 30.83], [-4.67, 4.38, 29.63], [-6.53, 5.24, 28.45], [-3.75, 6.11, 27.24], [-6.53, 5.24, 26.12], [-8.38, 6.12, 24.96], [-5.55, 7.0, 23.82], [-4.66, 4.37, 22.6], [-6.44, 5.28, 21.37], [-3.43, 6.11, 20.19], [-6.22, 5.78, 19.12], [-2.83, 7.87, 31.91], [-0.05, 0.01, 30.83], [-8.38, 6.12, 29.63], [-0.97, 6.99, 28.45], [-7.46, 7.86, 27.24], [-0.97, 6.99, 26.12], [-2.82, 7.86, 24.96], [-0.03, 8.73, 23.85], [-8.23, 6.12, 22.66], [-0.86, 6.94, 21.52], [-7.43, 8.0, 20.5], [-0.42, 6.88, 19.18], [-6.54, 0.88, 31.91], [-3.75, 1.75, 30.83], [-2.82, 7.87, 29.63], [-4.68, 8.73, 28.45], [-1.9, 0.87, 27.24], [-4.68, 8.73, 26.12], [-6.53, 0.88, 24.96], [-3.77, 1.73, 23.82], [-2.78, 7.78, 22.65], [-4.65, 8.73, 21.52], [-1.86, 0.73, 20.5], [-4.64, -0.01, 19.2]], "largest_force_eV_per_A": 0.026}, "run_times": ["structure search with the learned potential PET-MAD and D3 (132 atoms): 204 s on 16 vCPUs (AMD EPYC).", "r²SCAN+rVV10 relaxation of a slab in our DFT code, 3 runs (60 to 132 atoms): 50 to 340 s each on 16 vCPUs (AMD EPYC, Intel Xeon).", "r²SCAN+rVV10 single point of a slab in our DFT code, 3 runs (60 to 132 atoms): 19 to 340 s each on 16 vCPUs (AMD EPYC, Intel Xeon)."]}